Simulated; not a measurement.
{"kind": "the pinning of a ferroelectric domain wall by a point defect", "material": "HfO₂", "phase": "the polar orthorhombic phase (Pca2₁), with its long axis a, its polar and spacer layers of oxygen stacked along b, and its polar axis c. Its non-polar parent is taken as the cubic fluorite", "condition": "on its own relaxed lattice", "wall": "180° wall on (100), with the tetragonal pattern kept and the polar layers in register", "domains": "B is A under the operation (−a,b,−c) about a cation's site of the cubic fluorite. The tetragonal pattern is the oxygen columns' alternating shift along a.", "route": "As the wall moves, each oxygen stays within its own tetrahedron of cations.", "defect": "Sr in place of Hf, with a charge of −2", "site": "at (0, 0, 0) of the non-polar parent's cell", "method": "Plane-wave PAW DFT at 0 K, with no applied field and no zero-point energy, in our DFT code, whose builds are named with the runs below. The main method is r²SCAN+rVV10, on whose forces the structures were relaxed. The periodic cell has 192 sites and two walls, and is 42 Å long. Its vectors are held at the clean cell's, midway through a step. The defect repeats every 7.1 Å along the wall, one to 51 Å², and every energy is for that area. A uniform background balances its charge, with no correction. Its images make a charged sheet, whose field can attract a wall that is more polarisable than a domain. One wall was put at 6 places, 2.6 Å apart. At each, the defect began on its own site, wherever the switching had carried that, and its diffusion wasn't searched. Deep in a domain the defect lies 11.8 Å or more from either wall. Each time DFT relaxed it, the learned potential PET-MAD then relaxed 11 shaken copies, and DFT tried the lowest other forms that it found, and those from the wall's other places, if any. PET-MAD also relaxed up to 10 starts each time with one nearby oxygen moved by about 1 Å. DFT tried up to three low forms from those, and any like forms from the other places, short of a hop, which lowered none of the structures. A wall's stated distance leaves out any slide or lean of under a fifth of a step. At its lowest place, the host's moves and any empty site count from a clean cell whose wall lies only about there, which can shift them by 0.1 Å or more. A climbing elastic band joins each place to the next. It began on the clean wall's path, and on another too where PET-MAD found a lower one from other orders of the moving rows. The values in r²SCAN, PBEsol, LDA and HSE06 are single points on the main method's structures, stretched to each one's own lattice, which tend to agree better than separate relaxations would. Our DFT code's energies are on a shifted 2×2×1 k-mesh, at a cutoff of 540 eV (510 in HSE06). Its search for lower electronic states was on for each of those points, which were closed shells, without spin.", "numerical_checks": "For 55 cases in AlN, GaN and ZnO, a cell of 1.5 or 2 times the area, with longer columns, changed 54 bindings by 0.012 eV on average (7% of their mean size, and 0.15 eV at most, though some under 0.04 eV rose by half or more), and one by 0.22 eV, or 46% (GaN's N vacancy with a charge of +3, which took another form in the wider cell). But the barrier through the defect, less the clean wall's, fell in 46 of the 47 that have one, on average by about 100% of its mean size, and in nine enough to change its sign. For three defects in PbTiO₃, at 2.25 times the area, those two changes were 27% and 87%. For six at HfO₂'s Pbca wall, at twice the area, they were 7% and 104%, and for a charged vacancy the second changed sign. At another of HfO₂'s (010) walls three bindings fell by 8 to 38%, most for a charged vacancy that had held the wall partway through a step. So barriers, and such bindings, hold only for the cell that is named. Other walls of fluorites, and the niobates, hadn't been compared so. In 16 cases VASP's bindings on the same structures differed by 4% on average. Three times as many shaken copies changed none of 15 defects in AlN, HfO₂ and PbTiO₃ by over 1 meV, but shakes can miss a lower form altogether. Only fluorites can have had such starts, and the method says if they did. ", "series": ["The 180° wall on (100), with the tetragonal pattern kept and the polar layers in register, moving so that each oxygen stays within its own tetrahedron of cations, in HfO₂, on its own relaxed lattice, with a defect at (0, 0, 0) of the non-polar parent's cell, in a supercell of 192 sites, changing the defect", "The 180° wall on (100), with the tetragonal pattern kept and the polar layers in register, moving so that each oxygen stays within its own tetrahedron of cations, with Sr in place of a cation, with a charge of −2, at (0, 0, 0) of the non-polar parent's cell, in a supercell of 192 sites, changing the crystal"], "lab_check": "No measured wall energy, barrier or binding energy was found for HfO₂ or ZrO₂, so these values are unchecked. Of the first twelve 180° walls calculated in Hf₀.₅Zr₀.₅O₂, the main method's lowest is the one that is locally Pbca, which is the one that has been imaged (PMC8814215). That is a weak test, since earlier calculations agree. A preprint's line scans find more La at two of HfO₂'s walls than in the domains (arXiv:2603.15041), and our mark, set beforehand, was that La paired with a vacancy binds by over 0.05 eV at more than half of the walls. It does so at four of the six that were calculated, one of them by only 0.07 eV, and the other two give no binding, since the vacancy hops. That too is weak, as it tests only a sign, and our rule for telling a hop was settled after those runs.", "doubts": ["A free wall's step shifts one domain by 0.7 Å against the other. The fixed cell hinders that, which favours places midway through a step.", "Some of these results are doubtful; see the notes after them."], "frame": "The wall lies in the xy plane, with the domain A above it and B below, and a step moves it upwards, so that B grows. From the non-polar parent, A's cations are shifted against its anions towards +x, and B's towards −x, and at a 90° wall both towards +z as well. A row is a line of atoms along x.", "meanings": "The binding energy is how far the lowest of the wall's places lies below the defect deep in the domain that it prefers. It's about zero or negative for a defect that repels the wall. The highest climb is the largest rise from any place to a later one as the wall passes, where steps beyond those calculated are taken to have the clean barrier.", "binding_energy_eV": {"r²SCAN+rVV10": 0.182, "r²SCAN": 0.183, "PBEsol": 0.162, "LDA": 0.158, "HSE06": 0.163}, "energy_deep_in_B_less_that_deep_in_A_eV": {"r²SCAN+rVV10": 0.009, "r²SCAN": 0.009, "PBEsol": 0.009, "LDA": 0.009, "HSE06": 0.007}, "clean_wall's_barrier_eV": {"r²SCAN+rVV10": 0.308, "r²SCAN": 0.321, "PBEsol": 0.321, "LDA": 0.316, "HSE06": 0.337}, "barrier_of_the_step_through_the_defect_upwards_and_downwards_eV": {"r²SCAN+rVV10": [0.005, 0.005], "PBEsol": [0.005], "LDA": [0.022, 0.021]}, "highest_climb_to_pass_the_defect_upwards_and_downwards_eV": {"r²SCAN+rVV10": [0.5, 0.491], "r²SCAN": [0.513, 0.504], "PBEsol": [0.491, 0.482], "LDA": [0.483, 0.474], "HSE06": [0.507, 0.5]}, "as_the_wall_passes": {"energies_eV": {"r²SCAN+rVV10": [0.0, -0.032, 0.248, -0.178, 0.103, 0.031, 0.036, 0.031, 0.103, -0.182, 0.248, -0.027, 0.009], "r²SCAN": [0.0, -0.03, 0.257, -0.177, 0.134, 0.051, 0.042, 0.049, 0.134, -0.183, 0.257, -0.024, 0.009], "PBEsol": [0.0, -0.029, 0.267, -0.158, 0.141, 0.062, 0.067, 0.06, 0.141, -0.162, 0.268, -0.023, 0.009], "LDA": [0.0, -0.031, 0.265, -0.156, 0.11, 0.031, 0.053, 0.031, 0.111, -0.158, 0.267, -0.026, 0.009], "HSE06": [0.0, -0.029, 0.269, -0.156, 0.158, 0.067, 0.061, 0.067, 0.157, -0.163, 0.267, -0.024, 0.007]}}, "in_r²SCAN+rVV10": {"clean_wall_energy_mJ_per_m2": 276, "single_domain": {"lattice_Å": {"a": 5.231, "b": 5.018, "c": 5.043}, "change_of_polarisation_as_the_wall_passes_by_Berry_phases_µC_per_cm2": 108.0}, "deep_in_A": {"Sr in place of Hf": {"distances_to_the_nearest_counter_ions_Å": [2.24, 2.33, 2.39, 2.42, 2.44, 2.45, 2.46, 3.08], "Bader_charge": 1.58}, "furthest_move_of_a_host_atom": "O, by 0.37 Å"}, "deep_in_B": {"Sr in place of Hf": {"distances_to_the_nearest_counter_ions_Å": [2.24, 2.32, 2.39, 2.42, 2.44, 2.45, 2.46, 3.09], "Bader_charge": 1.58}, "furthest_move_of_a_host_atom": "O, by 0.38 Å"}, "at_the_lowest_of_the_wall's_places": {"Sr in place of Hf": {"distances_to_the_nearest_counter_ions_Å": [2.28, 2.34, 2.38, 2.4, 2.46, 2.49, 2.49, 2.87], "Bader_charge": 1.59}, "furthest_move_of_a_host_atom": "O, by 0.37 Å"}}, "from_the_last_filled_level_to_the_first_empty_one_on_the_k-mesh_deep_in_A_deep_in_B_and_at_the_lowest_place_eV": {"about": "The charged sheet bends the bands across this cell, which can narrow these by 1 eV or more, and in a squat cell its images can widen them. So they're neither the crystal's gap nor a lone defect's level.", "r²SCAN+rVV10": [3.53, 3.44, 3.4], "HSE06": [4.55, 4.47, 4.42], "with_the_walls_and_no_defect": {"r²SCAN+rVV10": 4.85, "HSE06": 6.02}}, "structure_in_r²SCAN+rVV10": {"about": "The atoms within 3.9 Å of the defect at the lowest of the wall's places, in Å from it.", "atoms": ["Sr 0.000 0.000 0.000", "O -1.000 -1.775 1.024", "O 1.353 1.221 1.470", "O -0.853 -0.938 -2.019", "O 2.127 -0.888 -0.679", "O -1.349 1.174 1.687", "O 1.303 1.562 -1.432", "O -1.362 1.617 -1.314", "O 1.560 -1.462 1.909", "O -3.217 -0.825 -0.628", "Hf 2.408 2.471 0.236", "Hf 2.540 0.141 -2.349", "O -0.658 3.326 0.742", "Hf -2.484 2.434 0.233", "Hf -2.563 0.157 -2.372", "Hf 0.015 2.450 2.578", "Hf 2.559 -2.583 0.233", "Hf -0.030 2.454 -2.715", "Hf -2.635 -2.546 0.236", "Hf -0.045 -2.682 2.519", "Hf -0.034 -2.561 -2.704", "Hf 2.426 0.081 2.885", "Hf -2.548 0.099 2.897"]}, "notes_on_the_results": {"doubts": ["The clean barrier in this cell is 12% below that of the same wall in its narrowest cell, for equal areas."]}, "run_times": ["r²SCAN+rVV10 relaxation of the unit cell in our DFT code, with starts or steps proposed by the learned potential PET-MAD, and its Berry phases (12 atoms): 73 s on 8 vCPUs (AMD EPYC).", "r²SCAN+rVV10 relaxations and elastic bands of a clean wall in our DFT code, with starts or steps proposed by the learned potential PET-MAD (96 atoms): 3,454 s on 8 vCPUs (AMD EPYC).", "r²SCAN+rVV10 single points in our DFT code, with a search for lower electronic states (96 atoms): 697 s on 8 vCPUs (AMD EPYC).", "r²SCAN+rVV10 relaxations and elastic bands of the clean wall in the defect's cell, in our DFT code, with starts or steps proposed by the learned potential PET-MAD (192 atoms): 2,606 s on 32 vCPUs (AMD EPYC).", "r²SCAN+rVV10 relaxations of the defect with the wall at one place, in our DFT code, with starts or steps proposed by the learned potential PET-MAD, 8 runs (192 atoms): 368 to 1,209 s each on 16 vCPUs (AMD EPYC, Intel Xeon).", "r²SCAN+rVV10 relaxations in our DFT code, where the defect's forms at the wall's places differed, from each other's (192 atoms): 1,639 s on 16 vCPUs (AMD EPYC).", "a search by the learned potential PET-MAD for forms of the defect with one anion moved far, and r²SCAN+rVV10 relaxations in our DFT code of any low ones, 8 runs: 105 to 180 s each on 16 vCPUs (AMD EPYC, Intel Xeon).", "r²SCAN+rVV10 elastic bands of one step of the wall, in our DFT code, with starts or steps proposed by the learned potential PET-MAD, 5 runs (192 atoms): 1,776 to 5,321 s each on 16 vCPUs (AMD EPYC, Intel Xeon).", "r²SCAN+rVV10 single points in our DFT code, with a search for lower electronic states, 2 runs (192 atoms): 1,169 to 3,556 s each on 16 vCPUs (AMD EPYC, Intel Xeon).", "r²SCAN relaxation of the unit cell in our DFT code, with starts or steps proposed by the learned potential PET-MAD, and its Berry phases (12 atoms): 61 s on 8 vCPUs (AMD EPYC).", "r²SCAN single points in our DFT code, with a search for lower electronic states, 2 runs (192 atoms): 1,146 to 8,060 s each on 16 vCPUs (AMD EPYC, Intel Xeon).", "PBEsol relaxation of the unit cell in our DFT code, with starts or steps proposed by the learned potential PET-MAD, and its Berry phases (12 atoms): 63 s on 8 vCPUs (AMD EPYC).", "PBEsol single points in our DFT code, with a search for lower electronic states, 2 runs (192 atoms): 296 to 918 s each on 16 vCPUs (AMD EPYC, Intel Xeon).", "LDA relaxation of the unit cell in our DFT code, with starts or steps proposed by the learned potential PET-MAD, and its Berry phases (12 atoms): 55 s on 8 vCPUs (AMD EPYC).", "LDA single points in our DFT code, with a search for lower electronic states, 2 runs (192 atoms): 282 to 2,385 s each on 16 vCPUs (AMD EPYC, Intel Xeon).", "HSE06 relaxation of the unit cell in our DFT code, with starts or steps proposed by the learned potential PET-MAD (12 atoms): 63 s on 8 vCPUs (AMD EPYC).", "HSE06 single points in our DFT code, with a search for lower electronic states, 2 runs (192 atoms): 195 to 377 s each on one H100."]}